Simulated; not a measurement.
{"formula": "Ca4MgIr", "space_group": "C2/c", "property": "plasma frequency and Fermi velocity", "method": {"name": "r²SCAN", "program": "The DFT code and BoltzTraP2 26.3.1", "known_error": "In our tests on 28 metals, its plasma frequencies missed the measured ones by 13% in the median and were mostly too high, most of all in the magnets Fe and FeSn, at 1.7 and 2.6 times the measured."}, "notes": ["BoltzTraP2 interpolated the bands from 3807 irreducible k-points. The sums over the Fermi surface are at 300 K, without spin–orbit coupling. The plasma frequency is Drude's, unscreened. All electrons are taken to have one mean free path λ, which isn't calculated. Correlations that make electrons heavier are left out."], "structure": {"cell": {"a": 9.27, "b": 13.665, "c": 6.292, "beta": 109.67}, "sites": [["Ca", "8f", 0.1052, 0.1636, 0.0555], ["Ca", "8f", 0.2302, 0.4237, 0.3677], ["Mg", "4e", 0, 0.625, 0.25], ["Ir", "4e", 0, 0.0004, 0.25]], "relaxed_in": "r²SCAN", "starting_structure": "a calculated one from the Alexandria database"}, "values": {"plasma_frequency_eV": 2.98, "rms_fermi_velocity_1e5_m_per_s": 4.17, "resistivity_times_mean_free_path_1e-16_ohm_m2": 24.8, "lowest_plasma_frequency_eV": 2.84, "highest_plasma_frequency_eV": 3.19, "resistivity_times_mean_free_path_along_best_axis_1e-16_ohm_m2": 21.4, "resistivity_times_mean_free_path_along_worst_axis_1e-16_ohm_m2": 27.3}, "ground_state": {"method": "r²SCAN", "program": "dft", "energy_above_hull_meV_per_atom": 37, "magnetic_order": "none"}, "notes_on_the_results": {"notes": ["The plasma frequency is 3.19 eV at 17° from c, 2.89 along b and 2.84 at 17° from the normal to the bc plane, with a root mean square of 2.98. On their own k-mesh, these sums have 0.61 states per eV and atom at the Fermi level.", "The resistivity times λ is 21.4 × 10⁻¹⁶ Ω m² at 14° from c, 26.7 along b and 27.3 at 14° from the normal to the bc plane, with a harmonic mean of 24.8."]}, "run_times": {"this_property": ["r²SCAN single point with band energies, 11 runs (12 atoms, 135 k-points): from 15 s (bands at 320 k-points) to 57 s (bands at 1,269 k-points) on 16 vCPUs (AMD EPYC), summing to 6.4 min.", "BoltzTraP2, band interpolation and Boltzmann transport, 4 runs (12 atoms, 9 bands): from 2 s (63 irreducible k-points) to 6 s (1,256 irreducible k-points) on 4 vCPUs (AMD EPYC), summing to 14 s.", "BoltzTraP2, band interpolation and Boltzmann transport (12 atoms, 9 bands, 3,807 irreducible k-points): 33 s on 32 vCPUs (AMD EPYC).", "Together these used 2.0 vCPU-hours."]}}